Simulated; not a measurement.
{"material": "amorphous Nb₀.₈Mg₀.₂O₁.₈₉N₀.₂₁ on 4H-SiC", "family": "amorphous insulators on GaN and silicon carbide", "design": {"channel": "4H-SiC", "host": "Nb", "guest": "Mg", "share": 0.2, "nitrogen": 0.1}, "what": "band alignment of amorphous Nb₀.₈Mg₀.₂O₁.₈₉N₀.₂₁ on 4H-SiC(0001)", "method": "The line-up is the mean of 10 stacks in r²SCAN, and the insulator's edges are the median of 6 vibrating cells in dielectric-dependent PBE0. All were quenched with the learned potential PET-MAD. The channel's edges are HSE06's, with spin–orbit coupling. The code is our DFT code, but for the channel's lattice and spin–orbit shift and the permittivity, which are VASP's. The interfaces are abrupt, with no interlayer. A stack has a gap if r²SCAN gives it over 0.3 eV at its one k-point. The others are averaged in, and the barriers are unsound if they are the majority. The optical permittivity is from r²SCAN in VASP.", "check_against_measurements": {"summary": "Barriers for holes were compared with 18 photoemission values from three groups, mostly of simple oxides on GaN. A change of insulator within one group's values was 0.63 eV off, against 1.03 eV for predicting no change, but among the metal oxides alone it was hardly better than predicting no change. Barriers for electrons failed the same check (1.6 eV off, no better than no change), and oxynitrides, the interface's own dipole and the other properties are unchecked.", "properties": {"barrier for holes": {"bar": "missed, with an error in a change of 0.63 eV, where 0.5 was allowed and predicting no change gives 1.03", "least_change_taken_as_resolved": "0.65 eV"}}, "failed": {"barrier for electrons": "an error in a change of 1.63 eV, against a bar of 0.50 and 1.60 for predicting no change"}}, "known_limit": "Against 12 measured cases on GaN and SiC, ten of this method's conduction edges were within about 0.8 eV, as often high as low. MgO's was about 3 eV too low, and that of an oxide of Al and Ti 1.5 eV too high. So a change in the barrier for electrons between insulators was no better than predicting none.", "caveats": ["By our own rule, a cell is partly crystallised if its cations' strongest Bragg peak is over half a perfect crystal's. Glassy ones have 0.15 to 0.4 of it, and some lie between.", "The hybrid's gaps of these glasses can miss those of real films by about 2 eV either way. Silica's is 9.9 eV against a measured 8.9 (Afanas'ev and Stesmans, 2000), and MgO's barriers on GaN are 2.3 eV for holes and 0.1 for electrons, against a measured 1.2 and 2.8 (Supardan and colleagues, 2019)."], "percent_of_stacks_with_a_gap": 100.0, "channel_gap_ev": 3.137, "values": {"electron_barrier_ev": -0.226, "hole_barrier_ev": 1.842, "insulator_gap_ev": 4.753}, "standard_errors_of_sampling": {"electron_barrier_ev": 0.13, "hole_barrier_ev": 0.121, "insulator_gap_ev": 0.124}, "partly_crystallised_but_counted_with_the_rest": {"stacks": "0 of 10", "cells_of_the_glass": "0 of 6"}, "definitions": "The barrier for holes is the channel's valence edge less the insulator's, and that for electrons is the insulator's conduction edge less the channel's. By our own rule, the glass's valence edge passes over one filled level for every 20 anions, which in oxides usually puts it 0.2 to 0.7 eV under the highest, and with nitrogen can put it further. Its conduction edge passes over up to as many empty levels that are spread over fewer than ten atoms.", "run_times": ["r²SCAN and HSE06 on the channel's crystal in our DFT code (8 atoms): 8 s on 16 vCPUs (Intel Xeon).", "melt, quench and vibrations of the glass with PET-MAD, 6 runs (105 atoms): 1,628 to 2,137 s each on 4 vCPUs (AMD EPYC).", "r²SCAN relaxation of the glass in our DFT code, 6 runs (105 atoms): 255 to 582 s each on 16 vCPUs (AMD EPYC, Intel Xeon).", "levels of the glass in our DFT code, once with HSE06 and twice with dielectric-dependent PBE0, 6 runs (105 atoms): 247 to 848 s each on 16 vCPUs (AMD EPYC, Intel Xeon).", "melt and quench of the insulator on the channel with PET-MAD, 10 runs (272 atoms): 800 to 2,025 s each on 16 vCPUs (AMD EPYC, Intel Xeon).", "r²SCAN relaxation of the stack in our DFT code, 10 runs (368 atoms): 185 to 612 s each on 16 vCPUs (AMD EPYC, Intel Xeon)."]}